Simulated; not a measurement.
{"formula": "Zr2AgGa", "space_group": "Fm-3m", "property": "orbital make-up of the electronic states", "method": {"name": "r²SCAN, with Löwdin's projections of the states", "program": "our DFT code", "known_error": "In our tests on 61 crystals, our DFT code and VASP agreed within 0.05 eV on a centre and 1 point on a share nine times in ten, but another choice of orbitals often changes a share by 10 to 60% of itself, and typically moves a centre by 0.1 eV, or by 0.3 for an early metal's d and 0.7 for a metal's p."}, "notes": ["Our DFT code projects the states on free atoms' orbitals, made orthogonal by Löwdin's method, and our own script averages over energy, so counts and shares are approximate.", "A shell's centre is the mean energy of the middle 80% of its filled states, over all its element's atoms, and its marks are the means around their 10% and 90% points. Its count includes its share of the bonds, so a formally empty shell has one too.", "Energies are from the Fermi level, and states are counted down to −12 eV, or −17 for Zr 4d, Ga 4s and Ga 4p. A shell may have gaps between its marks, so its centre is a mean and needn't be a level. Weight in a distant band can pull a mark far out, and the centre too.", "Densities of states are of both spins, and are converged to about 5%, except beside narrow peaks and in dips. Those at the Fermi level are averaged over about 0.1 eV, so beside a steep edge they take in its tail.", "The rest of the states lies in shells that aren't named, such as most elements' outer s, or in no orbital, as between the atoms. Most metals' empty p shells aren't projected on, so their neighbours' counts and shares take in part of that weight."], "structure": {"cell": {"a": 6.776}, "sites": [["Zr", "8c", 0.25, 0.25, 0.25], ["Ag", "4a", 0, 0, 0], ["Ga", "4b", 0.5, 0.5, 0.5]], "relaxed_in": "r²SCAN", "starting_structure": "a calculated one from the Alexandria database"}, "values": {"filled_shells": {"Zr 4d": {"electrons_per_atom": 3.1, "centre_eV": -1.77, "lower_mark_eV": -5.4, "upper_mark_eV": -0.4}, "Ag 4d": {"electrons_per_atom": 9.7, "centre_eV": -5.42, "lower_mark_eV": -5.7, "upper_mark_eV": -4.4}, "Ga 4s": {"electrons_per_atom": 1.2, "centre_eV": -6.63, "lower_mark_eV": -7.7, "upper_mark_eV": -3.7}, "Ga 4p": {"electrons_per_atom": 2.6, "centre_eV": -2.28, "lower_mark_eV": -5.0, "upper_mark_eV": -0.8}}, "states_at_the_fermi_level_per_eV_per_atom": 0.24, "mean_states_per_eV_per_atom_in_ranges_from_the_fermi_level": {"−1.5 to 0 eV": 0.78, "−0.3 to 0 eV": 0.36, "0 to 0.3 eV": 0.41, "0 to 1.5 eV": 0.73}, "shares_at_the_fermi_level_percent": {"Zr 4d": 85, "Ga 4p": 5, "Ag 4d": 3, "the rest": 6}, "states_at_the_fermi_level_per_eV_per_atom_of_its_element": {"Zr 4d": 0.41, "Ag 4d": 0.028, "Ga 4s": 0.002, "Ga 4p": 0.053}}, "ground_state": {"method": "r²SCAN", "program": "our DFT code", "energy_above_hull_meV_per_atom": 112, "magnetic_order": "none"}, "notes_on_the_results": {"notes": ["Within 1.5 eV of the Fermi level the density of states, per eV and atom and averaged over about 0.1 eV, is highest (1.82) at −0.50 eV. It stays above half of that from −0.72 to −0.38 eV. Within 1.5 eV of the Fermi level it is lowest (0.22) at +0.05 eV."]}, "run_times": {"this_property": ["Our DFT code, r²SCAN single point with density of states (4 atoms, 9×9×9 k-mesh, 17×17×17 k-mesh for the density of states): 18 s on 4 vCPUs (Intel Xeon)."]}}